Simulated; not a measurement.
{"series": "The cleavage of fluorite-type PtAl2", "what_changes": "the plane", "about": "These values are gathered from the members' own records, and the series may have further members that aren't given here. A pair of members is compared in the methods that have both. The methods disagree on it if two put it in opposite orders, each by more than any stated margin, and it's otherwise too close to tell if one is within that margin. Signs are counted likewise. A percentage is null where the mean size is within the margin. Agreement between methods doesn't show that they're right.", "quantities": [{"quantity": "the lowest relaxed work of separation, in J/m²", "methods_and_checks": ["The work of separation is the energy to part the crystal at a cut, per unit area, and so is the sum of the two new faces' energies. The rigid one moves the two sides apart with no atom relaxed, and the traction is its slope with the opening. r²SCAN relaxed a member in VASP 6.6.1 (a patched build), and any other functional is a single point on its structures, strained to its own lattice but for HSE06 and r²SCAN+rVV10. The main method missed its check against published measurements, most of them taken from abstracts or at second hand: Griffith's toughness was off by 64% (1.3 MPa√m) at the median of 12 measured planes of metallic crystals, and too low in 9, as plastic flow adds to the real one, and the order was right in 60% of the pairs whose measurements differ by over 30%. The plane of lowest toughness was one that is seen to cleave most readily in 36 of 47 crystals."], "members": [{"member": "(1 1 1)", "r2SCAN": 2.57, "PBEsol": 2.6, "RPBE": 2.06, "r2SCAN+rVV10": 2.93}, {"member": "(1 0 0)", "r2SCAN": 3.48, "PBEsol": 3.43, "RPBE": 2.8, "r2SCAN+rVV10": 3.85}, {"member": "(1 1 0)", "r2SCAN": 2.98, "PBEsol": 3.02, "RPBE": 2.4, "r2SCAN+rVV10": 3.36}], "agreement": {"margin": 0.03, "all methods": {"on_each_member's_sign": {"agree": 3, "disagree": 0}, "on_each_pair's_order": {"agree": 3, "disagree": 0}}, "PBEsol against r2SCAN": {"on_each_member's_sign": {"agree": 3, "disagree": 0}, "on_each_pair's_order": {"agree": 3, "disagree": 0}, "mean_difference": 0.00667, "mean_absolute_difference_as_percent_of_the_mean_size": 1.3, "mean_absolute_difference_in_changes_between_members_as_percent_of_their_mean_size": 9.9}, "RPBE against r2SCAN": {"on_each_member's_sign": {"agree": 3, "disagree": 0}, "on_each_pair's_order": {"agree": 3, "disagree": 0}, "mean_difference": -0.59, "mean_absolute_difference_as_percent_of_the_mean_size": 19.6, "mean_absolute_difference_in_changes_between_members_as_percent_of_their_mean_size": 18.7}, "r2SCAN+rVV10 against r2SCAN": {"on_each_member's_sign": {"agree": 3, "disagree": 0}, "on_each_pair's_order": {"agree": 3, "disagree": 0}, "mean_difference": 0.37, "mean_absolute_difference_as_percent_of_the_mean_size": 12.3, "mean_absolute_difference_in_changes_between_members_as_percent_of_their_mean_size": 2.2}}}, {"quantity": "the rigid work of separation, in J/m²", "methods_and_checks": ["The work of separation is the energy to part the crystal at a cut, per unit area, and so is the sum of the two new faces' energies. The rigid one moves the two sides apart with no atom relaxed, and the traction is its slope with the opening. r²SCAN relaxed a member in VASP 6.6.1 (a patched build), and any other functional is a single point on its structures, strained to its own lattice but for HSE06 and r²SCAN+rVV10. The main method missed its check against published measurements, most of them taken from abstracts or at second hand: Griffith's toughness was off by 64% (1.3 MPa√m) at the median of 12 measured planes of metallic crystals, and too low in 9, as plastic flow adds to the real one, and the order was right in 60% of the pairs whose measurements differ by over 30%. The plane of lowest toughness was one that is seen to cleave most readily in 36 of 47 crystals."], "members": [{"member": "(1 1 1)", "r2SCAN": 2.8, "PBEsol": 2.79, "RPBE": 2.26, "r2SCAN+rVV10": 3.17}, {"member": "(1 0 0)", "r2SCAN": 3.93, "PBEsol": 3.99, "RPBE": 3.18, "r2SCAN+rVV10": 4.32}, {"member": "(1 1 0)", "r2SCAN": 3.09, "PBEsol": 3.11, "RPBE": 2.48, "r2SCAN+rVV10": 3.47}], "agreement": {"margin": 0.03, "all methods": {"on_each_member's_sign": {"agree": 3, "disagree": 0}, "on_each_pair's_order": {"agree": 3, "disagree": 0}}, "PBEsol against r2SCAN": {"on_each_member's_sign": {"agree": 3, "disagree": 0}, "on_each_pair's_order": {"agree": 3, "disagree": 0}, "mean_difference": 0.0233, "mean_absolute_difference_as_percent_of_the_mean_size": 0.9, "mean_absolute_difference_in_changes_between_members_as_percent_of_their_mean_size": 6.2}, "RPBE against r2SCAN": {"on_each_member's_sign": {"agree": 3, "disagree": 0}, "on_each_pair's_order": {"agree": 3, "disagree": 0}, "mean_difference": -0.633, "mean_absolute_difference_as_percent_of_the_mean_size": 19.3, "mean_absolute_difference_in_changes_between_members_as_percent_of_their_mean_size": 18.6}, "r2SCAN+rVV10 against r2SCAN": {"on_each_member's_sign": {"agree": 3, "disagree": 0}, "on_each_pair's_order": {"agree": 3, "disagree": 0}, "mean_difference": 0.38, "mean_absolute_difference_as_percent_of_the_mean_size": 11.6, "mean_absolute_difference_in_changes_between_members_as_percent_of_their_mean_size": 1.8}}}, {"quantity": "the peak of the rigid traction, in GPa", "methods_and_checks": ["The work of separation is the energy to part the crystal at a cut, per unit area, and so is the sum of the two new faces' energies. The rigid one moves the two sides apart with no atom relaxed, and the traction is its slope with the opening. r²SCAN relaxed a member in VASP 6.6.1 (a patched build), and any other functional is a single point on its structures, strained to its own lattice but for HSE06 and r²SCAN+rVV10. The main method missed its check against published measurements, most of them taken from abstracts or at second hand: Griffith's toughness was off by 64% (1.3 MPa√m) at the median of 12 measured planes of metallic crystals, and too low in 9, as plastic flow adds to the real one, and the order was right in 60% of the pairs whose measurements differ by over 30%. The plane of lowest toughness was one that is seen to cleave most readily in 36 of 47 crystals."], "members": [{"member": "(1 1 1)", "r2SCAN": 18.6, "PBEsol": 18.3, "RPBE": 15.8, "r2SCAN+rVV10": 19.4}, {"member": "(1 0 0)", "r2SCAN": 23.0, "PBEsol": 22.9, "RPBE": 19.4, "r2SCAN+rVV10": 23.8}, {"member": "(1 1 0)", "r2SCAN": 20.8, "PBEsol": 20.4, "RPBE": 17.6, "r2SCAN+rVV10": 21.6}], "agreement": {"margin": 0.3, "all methods": {"on_each_member's_sign": {"agree": 3, "disagree": 0}, "on_each_pair's_order": {"agree": 3, "disagree": 0}}, "PBEsol against r2SCAN": {"on_each_member's_sign": {"agree": 3, "disagree": 0}, "on_each_pair's_order": {"agree": 3, "disagree": 0}, "mean_difference": -0.267, "mean_absolute_difference_as_percent_of_the_mean_size": 1.3, "mean_absolute_difference_in_changes_between_members_as_percent_of_their_mean_size": 6.8}, "RPBE against r2SCAN": {"on_each_member's_sign": {"agree": 3, "disagree": 0}, "on_each_pair's_order": {"agree": 3, "disagree": 0}, "mean_difference": -3.2, "mean_absolute_difference_as_percent_of_the_mean_size": 15.4, "mean_absolute_difference_in_changes_between_members_as_percent_of_their_mean_size": 18.2}, "r2SCAN+rVV10 against r2SCAN": {"on_each_member's_sign": {"agree": 3, "disagree": 0}, "on_each_pair's_order": {"agree": 3, "disagree": 0}, "mean_difference": 0.8, "mean_absolute_difference_as_percent_of_the_mean_size": 3.8, "mean_absolute_difference_in_changes_between_members_as_percent_of_their_mean_size": 0.0}}}, {"quantity": "Griffith's toughness at its least, in MPa√m", "methods_and_checks": ["The work of separation is the energy to part the crystal at a cut, per unit area, and so is the sum of the two new faces' energies. The rigid one moves the two sides apart with no atom relaxed, and the traction is its slope with the opening. r²SCAN relaxed a member in VASP 6.6.1 (a patched build), and any other functional is a single point on its structures, strained to its own lattice but for HSE06 and r²SCAN+rVV10. The main method missed its check against published measurements, most of them taken from abstracts or at second hand: Griffith's toughness was off by 64% (1.3 MPa√m) at the median of 12 measured planes of metallic crystals, and too low in 9, as plastic flow adds to the real one, and the order was right in 60% of the pairs whose measurements differ by over 30%. The plane of lowest toughness was one that is seen to cleave most readily in 36 of 47 crystals."], "members": [{"member": "(1 1 1)", "r2SCAN": 0.6}, {"member": "(1 0 0)", "r2SCAN": 0.68}, {"member": "(1 1 0)", "r2SCAN": 0.63}]}]}